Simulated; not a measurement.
{"formula": "ZrMnGe", "space_group": "Pnma", "property": "electric field gradients and quadrupole couplings", "method": {"name": "r²SCAN", "program": "dft", "known_error": "In our tests on 74 crystals, none a known magnet or with a U, 83 quadrupole couplings lay typically 10% from the measured ones, but small ones can be far off, and in four salts with nearly degenerate d orbitals Fe's Mössbauer splittings were mostly 1.6 to 3 times too large."}, "notes": ["The gradients are for atoms at rest. Vzz is the tensor's principal value of largest size. A coupling is the size of eQVzz/h, for the isotope's tabulated quadrupole moment Q (Stone, IAEA, INDC(NDS)-0833, 2021).", "The gradients are those of the magnetic state, whose order, uneven filling of the orbitals or slight distortion can give a site a gradient or an asymmetry that the structure's symmetry forbids. Where it makes a site's atoms differ, the largest is given. An NQR line leaves out the hyperfine field of that order, which would split it.", "The remaining notes are on the crystal's structure and ground state.", "A real form can lie above another if it is made at high pressure or temperature. DFT can also misrank two forms, as r²SCAN puts rutile above anatase, and hcp Co above bcc.", "r²SCAN can give a metal moments that are too large, or that the real one lacks, and can choose the wrong order.", "r²SCAN's large moments on Mn made several metals' volumes over 5% too large in our tests."], "caution": "Some of these results are doubtful; see the notes after them.", "structure": {"cell": {"a": 6.646, "b": 3.912, "c": 7.876}, "sites": [["Zr", "4c", 0.0257, 0.25, 0.1756], ["Mn", "4c", 0.1447, 0.25, 0.5606], ["Ge", "4c", 0.268, 0.25, 0.8712]], "relaxed_in": "r²SCAN", "starting_structure": "a calculated one from the Materials Project"}, "values": {"sites": {"Zr": {"Vzz_1e21_V_per_m2": 2.02, "asymmetry": 0.68, "isotope": "91Zr", "quadrupole_coupling_size_MHz": 8.61, "highest_NQR_line_MHz": 2.4}, "Mn": {"Vzz_1e21_V_per_m2": 1.42, "asymmetry": 0.65, "Vzz_axis": "along a", "isotope": "55Mn", "quadrupole_coupling_size_MHz": 11.3, "highest_NQR_line_MHz": 3.18}, "Ge": {"Vzz_1e21_V_per_m2": 3.79, "asymmetry": 0.39, "isotope": "73Ge", "quadrupole_coupling_size_MHz": 18.0, "highest_NQR_line_MHz": 2.95}}}, "ground_state": {"method": "r²SCAN", "program": "dft", "energy_above_hull_meV_per_atom": 6, "magnetic_order": "antiferromagnetic"}, "notes_on_the_results": {"notes": ["By Löwdin's projections, Mn's d orbitals hold 5.62 electrons, and dxy + dx²−y² − (dxz + dyz)/2 − dz² is +0.09, with z along the axis of Vzz. These counts move charge from anions to cations, so they compare only between sites with like neighbours, and to about 0.03 electron. A positive imbalance makes Vzz more positive, but uneven p orbitals, which aren't counted, often outweigh it.", "At Zr and Ge, a coarser mesh of k-points may change the gradient by up to a quarter, or by 0.04 × 10²¹ V/m² where it is small.", "The remaining notes are on the crystal's structure and ground state.", "The crystal lies 6 meV per atom above another structure of this formula, one built by analogy with a form of HfMnGe, in space group P-62m.", "Against the structure on which the magnetic orders were first compared, the lowest one's relaxation strains the crystal by up to 1.9% and shifts atoms by up to 0.09 Å."]}, "run_times": {"this_property": ["r²SCAN single point with electric field gradients, 2 runs (12 atoms, spin-polarised): 37 s (450 k-points) and 1.8 min (924 k-points) on 16 vCPUs (AMD EPYC).", "r²SCAN single point (12 atoms, 450 k-points, spin-polarised): 62 s on 16 vCPUs (AMD EPYC).", "Together these used 55 vCPU-minutes."]}}